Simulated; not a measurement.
{"formula": "Ba3In2WO9", "space_group": "P-3m1", "property": "Seebeck coefficient against doping and temperature", "of": {"carriers": "electrons"}, "method": {"name": "Boltzmann equation at a constant relaxation time, on r²SCAN's bands with spin–orbit coupling", "program": "The DFT code and BoltzTraP2 26.3.1", "known_error": "In our only tests with gaps over 1 eV in r²SCAN, on three oxides and TiCoSb, whose gaps reach 2.2 eV, it fell short of all 14 measured coefficients, typically by a third."}, "notes": ["BoltzTraP2 interpolated the bands from 107 k-points that symmetry leaves distinct, and misses further points near the edges by about 1 meV.", "Each mass is that of one parabolic band with as many electrons and the same conductivity or Seebeck coefficient.", "While one sign of carrier conducts, the coefficient depends on how the relaxation time changes with energy, and not on its length. The second set of values has scattering in proportion to the density of states, which in doped crystals missed measurements by more, nearly always falling short, and sometimes had the wrong sign.", "Doping only moves the Fermi level in the static crystal's bands, which is crude at 10²¹ per cm³. Phonon drag and polarons are left out, and whether the crystal can be so doped or so heated isn't calculated.", "The remaining notes are on the crystal's structure and ground state.", "The gap in r²SCAN is typically 20 to 30% too narrow, by our tests."], "caution": "Some of these results are doubtful; see the notes after them.", "structure": {"cell": {"a": 5.891, "c": 7.215}, "sites": [["Ba", "1a", 0, 0, 0], ["Ba", "2d", "1/3", "2/3", 0.3129], ["In", "2d", "1/3", "2/3", 0.8325], ["W", "1b", 0, 0, 0.5], ["O", "3e", 0.5, 0, 0], ["O", "6i", 0.1552, 0.8448, 0.6522]], "relaxed_in": "r²SCAN", "starting_structure": "a calculated one from the Materials Project"}, "values": {"net_doping_per_cm3": [1e+18, 1e+19, 1e+20, 1e+21], "seebeck_coefficient_microvolt_per_K": {"300 K": [-767, -568, -370, -171], "600 K": [-799, -600, -402, -199], "900 K": [-813, -615, -416, -213]}, "seebeck_coefficient_with_scattering_by_density_of_states_microvolt_per_K": {"300 K": [-717, -519, -325, -157], "600 K": [-800, -602, -404, -208], "900 K": [-821, -623, -424, -224]}, "seebeck_coefficient_by_axis_microvolt_per_K": {"a": {"300 K": [-768, -570, -371, -172], "600 K": [-799, -600, -402, -199], "900 K": [-812, -614, -415, -212]}, "c": {"300 K": [-719, -521, -324, -133], "600 K": [-798, -600, -402, -209], "900 K": [-842, -643, -445, -250]}}, "conductivity_over_relaxation_time_1e18_per_ohm_m_s": {"300 K": [0.008, 0.08, 0.79, 7.3], "600 K": [0.0055, 0.055, 0.54, 5.1], "900 K": [0.0041, 0.041, 0.41, 3.8]}, "conductivity_over_relaxation_time_by_axis_1e18_per_ohm_m_s": {"a": {"300 K": [0.012, 0.12, 1.2, 11], "600 K": [0.0081, 0.081, 0.8, 7.4], "900 K": [0.0061, 0.061, 0.6, 5.6]}, "c": {"300 K": [0.00061, 0.0061, 0.059, 0.45], "600 K": [0.00034, 0.0034, 0.033, 0.3], "900 K": [0.00027, 0.0027, 0.027, 0.26]}}, "fermi_level_above_the_conduction_band_bottom_eV": {"300 K": [-0.17, -0.11, -0.05, 0.02], "600 K": [-0.39, -0.27, -0.15, -0.03], "900 K": [-0.63, -0.45, -0.27, -0.08]}, "conductivity_mass_in_electron_masses": {"300 K": [3.5, 3.5, 3.6, 3.9], "600 K": [5.1, 5.1, 5.2, 5.6], "900 K": [6.8, 6.8, 6.9, 7.4]}, "seebeck_mass_in_electron_masses": {"300 K": [8.3, 8.3, 8.2, 7.4], "600 K": [5.3, 5.3, 5.3, 4.8], "900 K": [4.0, 4.0, 3.9, 3.6]}, "highest_power_factor_over_relaxation_time_1e10_W_per_m_K2_s": {"300 K": 21, "600 K": 20, "900 K": 17}, "doping_at_that_power_factor_per_cm3": {"300 K": 8e+20, "600 K": 1e+21, "900 K": 1e+21}, "seebeck_coefficient_at_that_power_factor_microvolt_per_K": {"300 K": -191, "600 K": -199, "900 K": -213}, "gap_of_these_bands_eV": 2.76}, "ground_state": {"method": "r²SCAN", "program": "dft", "energy_above_hull_meV_per_atom": 8, "magnetic_order": "none"}, "notes_on_the_results": {"notes": ["The bands have a gap of 2.76 eV, against a gap of 2.85 eV without spin–orbit coupling.", "Within 0.3 eV of their bottom, the conduction bands have minima at Γ (one valley), at L (3 valleys, 0.02 eV higher), at Γ (one valley, 0.16 eV higher) and at K (2 valleys, 0.27 eV higher). Valleys with a barrier of under 15 meV between them count as one.", "The values without an axis are for grains of all orientations side by side. It can conduct under 5% as well along c as it does at best, so the coefficient there is of little use.", "The highest power factor is sought among the dopings of 10¹⁷ to 10²¹ per cm³ that give the coefficient the carriers' own sign, and leave the Fermi level within 0.5 eV of the gap. At 600 and 900 K it is still rising at one of those limits.", "The remaining notes are on the crystal's structure and ground state.", "The crystal lies 8 meV per atom above another structure of this formula, one from the Materials Project in space group Immm."]}, "run_times": {"this_property": ["r²SCAN+SOC single point with band energies, 2 runs (15 atoms, 4×4×4 k-mesh): 21 s (bands at 31 k-points) and 56 s (bands at 108 k-points) on 16 vCPUs (Intel Xeon).", "BoltzTraP2, band interpolation and Boltzmann transport (15 atoms, 12 bands, 107 irreducible k-points): 4 s on 4 vCPUs (Intel Xeon).", "BoltzTraP2, band interpolation and search for valleys (15 atoms, 12 bands, 107 irreducible k-points): 2 s on 4 vCPUs (Intel Xeon).", "Together these used 21 vCPU-minutes."]}}